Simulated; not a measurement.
{"material": "amorphous SiO₂/largely crystalline HfO₂ with an oxide layer of 75% Ga and 25% C", "family": "dipole layers between amorphous silica and largely crystalline hafnia", "design": {"dopant": "C", "codopant": "Ga", "share": 75}, "added_cations_1e14_per_cm2": {"C": 1.81, "Ga": 5.44}, "method": "Learned potentials made this structure. NEP89 quenched the two films, and PET-MAD relaxed them, and then, with every mass set to 25 u, melted the middle of the stack at 5000 K, held it at 3200 K for 4.5 ps, cooled it to 1400 K in 9 ps and then to 100 K, and relaxed it. r²SCAN at 500 eV (PAW, Γ point, dipole correction) then relaxed it for up to 12 steps, towards 0.12 eV/Å. Atoms tagged 0 stayed where the potentials put them, and those tagged 2 moved as one body. The undoped stacks' and crystalline oxides' values were calculated beforehand in the DFT code, with the same PAW files. A threshold shift is the vacuum step of a blank, which is the same stack with a layer of HfO₂, less this stack's. In trials with C alone, no chain of bonds joined the silica to the hafnia in 12 of 16 cells. The shift of such a cell is that of two separate faces with the oxide between them, and not of a bonded gate stack. About half of the carbon was free CO₂.", "check_against_measurements": "This method missed its check: for six elements, differences between mean shifts were 0.32 V off, where 0.25 was allowed and predicting no change gives 0.44. That supports a large change's direction, and not its size. The other quantities are unchecked. No measured shift was compared for C. No measured shift was compared for Ga.", "limits": "There is no silicon channel, gate metal or fixed charge, and the layer was put at the interface by hand. The potentials have no explicit long-range electrostatics. PET-MAD's energies favour large dipoles more than r²SCAN's do, so it probably exaggerates differences between layers. The slab's free faces can set its gap. The melt's height is fixed by an assumed volume for each oxide, which the added thickness mostly repeats.", "note": "This is one small glass. Its step scatters from glass to glass by 0.6 to 1.2 V, depending on the layer, so only the mean of many is a prediction. A state's shares are as the DFT code divides it among the atoms, and another division would give other shares.", "zero_of_the_shifts": "The blank only adds HfO₂ to HfO₂, which should shift nothing, yet its vacuum step lies 0.26 ± 0.05 V from that of the stack with no layer, for an unknown cause. So the zero of these shifts is unsure by about that much, and those from the blank were mostly more negative than the measured ones.", "threshold_shift_of_all_cells_V": {"mean": 0.051, "standard_error": 0.082, "cells": 126, "mean_from_the_stack_with_no_layer": 0.314}, "r2SCAN": {"vacuum_step_hafnia_less_silica_eV": -1.879, "slab_gap_eV": 4.354, "highest_filled_state_shares": {"Si": 0.01, "O": 0.94, "Hf": 0.03, "Ga": 0.02, "C": 0.0}, "lowest_empty_state_shares": {"Si": 0.03, "O": 0.52, "Hf": 0.19, "Ga": 0.25, "C": 0.0}, "threshold_shift_V": 0.013, "largest_force_left_eV_per_angstrom": 0.08, "dopants": {"C": {"effective_coordination_number": 2.0, "oxygen_bond_angstrom": 1.161, "share_of_its_oxygens_on_Si": 0.0, "share_of_its_oxygens_on_Hf": 0.0}, "Ga": {"effective_coordination_number": 3.53, "oxygen_bond_angstrom": 1.825, "share_of_its_oxygens_on_Si": 0.5, "share_of_its_oxygens_on_Hf": 0.55}}, "Si_O_Si_bridges": 43, "oxygens_on_one_Si": 10, "O_O_bonds": 0}, "structure_from_the_learned_potentials": {"cell_angstrom": [10.5, 10.5, 29.0], "elements": "Si O O O O Si O Si O O O O O O O O Si O O O O Si Si O Si Si Si Si O O O O O O O O O Si O O O Si Si O O O Si O Si Si Si Si O O Si O O O O O O O Si Si O O Si Si O Si O O O O O O O Hf O O O O O O Hf Hf Hf Hf Hf Hf Hf O O Hf Hf Hf Hf Hf Hf Hf Hf Hf Hf O O O O O Hf O O O Hf O O Hf O O O O O O O O O O O O O Hf O O Hf O O O O O Hf O O O O O O O Ga Ga O O O O O Ga O Ga Ga Ga O O C O C O O", "tags": "000001100110010111111111100010001000000110111110011101001001010011111110221112121112121112222121111112212212211121221112221222122211222211122112111111111111111111111", "positions_angstrom": [[9.438, 1.567, 7.281], [3.667, 6.087, 7.44], [10.252, 8.343, 5.66], [7.912, 2.169, 7.434], [0.241, 3.894, 8.562], [10.468, 9.275, 11.732], [6.454, 2.998, 13.811], [0.986, 3.529, 7.189], [6.335, 0.138, 7.195], [6.808, 5.507, 11.328], [5.711, 0.226, 11.171], [3.45, 8.221, 8.964], [4.907, 9.695, 5.303], [2.438, 9.69, 14.824], [9.073, 8.654, 8.16], [2.282, 0.842, 12.572], [2.257, 2.144, 15.395], [6.541, 2.829, 11.156], [0.17, 5.13, 10.934], [4.076, 9.47, 12.84], [1.371, 8.999, 12.493], [6.432, 6.941, 10.647], [8.053, 2.879, 13.772], [10.262, 8.183, 10.547], [9.894, 4.815, 9.573], [6.342, 1.71, 7.55], [2.511, 9.424, 8.373], [1.383, 8.343, 5.864], [9.224, 9.265, 12.776], [2.467, 2.821, 7.311], [5.47, 8.047, 7.244], [5.261, 2.635, 6.734], [8.538, 3.782, 12.475], [9.355, 0.16, 6.5], [1.267, 4.969, 6.514], [10.402, 2.577, 6.425], [9.43, 6.233, 8.9], [3.481, 10.419, 5.715], [10.253, 1.352, 8.675], [1.81, 10.295, 9.493], [5.44, 6.585, 9.417], [2.72, 5.62, 6.194], [2.551, 9.882, 13.222], [8.493, 4.035, 9.873], [5.707, 1.764, 9.047], [5.763, 7.99, 11.689], [2.492, 2.221, 11.76], [7.583, 8.795, 5.915], [6.082, 9.27, 6.38], [5.458, 1.756, 10.635], [5.565, 9.513, 12.249], [9.166, 7.71, 9.448], [2.229, 6.995, 5.43], [1.498, 2.185, 10.46], [9.071, 9.065, 6.571], [2.196, 9.582, 5.145], [8.632, 9.936, 15.244], [1.453, 8.596, 7.47], [3.56, 4.339, 5.527], [7.725, 7.744, 10.155], [3.37, 10.364, 7.356], [10.326, 0.243, 11.056], [4.518, 7.212, 8.253], [3.714, 2.834, 6.214], [8.506, 1.321, 13.501], [0.792, 1.546, 14.986], [8.276, 10.217, 13.656], [7.561, 4.057, 11.184], [2.006, 3.497, 12.622], [0.701, 0.921, 9.888], [4.011, 2.273, 11.159], [3.457, 1.497, 5.284], [0.235, 9.797, 21.828], [3.739, 2.023, 22.037], [0.404, 6.046, 18.13], [5.453, 3.338, 20.166], [9.003, 0.604, 19.832], [7.238, 0.551, 23.417], [5.524, 5.863, 19.597], [7.234, 9.796, 21.83], [4.089, 1.119, 18.92], [5.839, 1.518, 16.308], [1.935, 3.38, 20.207], [5.486, 6.958, 23.848], [7.129, 4.722, 19.794], [3.737, 0.549, 23.416], [8.989, 2.153, 18.549], [7.349, 9.724, 19.722], [2.009, 2.018, 18.569], [1.986, 8.388, 22.313], [8.987, 3.141, 22.333], [8.985, 4.515, 23.802], [1.988, 1.701, 23.852], [6.971, 10.329, 16.601], [5.487, 8.388, 22.313], [0.188, 9.912, 19.616], [1.947, 7.308, 18.482], [5.449, 2.441, 18.08], [9.16, 7.268, 18.053], [3.802, 4.882, 19.777], [3.65, 9.877, 19.692], [7.236, 5.807, 23.427], [3.736, 5.808, 23.427], [5.467, 8.99, 20.113], [8.986, 6.956, 23.848], [5.485, 9.762, 23.78], [0.263, 8.553, 18.088], [1.984, 4.515, 23.802], [5.488, 3.139, 22.334], [4.968, 6.004, 14.2], [6.709, 0.725, 18.541], [7.273, 6.188, 14.08], [0.236, 5.807, 23.426], [3.564, 2.1, 14.434], [3.734, 4.547, 21.848], [0.237, 0.551, 23.416], [1.843, 0.586, 19.927], [3.325, 6.074, 17.695], [7.292, 3.397, 18.266], [0.235, 4.549, 21.846], [5.486, 4.516, 23.801], [7.237, 4.549, 21.847], [8.754, 5.88, 19.454], [0.237, 2.026, 22.037], [8.989, 9.76, 23.781], [1.985, 6.957, 23.846], [2.57, 6.311, 12.093], [3.737, 7.271, 22.031], [0.235, 7.27, 22.029], [8.987, 8.386, 22.313], [3.57, 3.494, 18.289], [9.005, 3.447, 20.243], [1.988, 3.14, 22.333], [8.987, 1.7, 23.855], [7.236, 7.27, 22.03], [7.238, 2.025, 22.038], [8.525, 1.39, 16.748], [2.064, 5.936, 20.017], [0.264, 4.723, 19.704], [5.489, 1.7, 23.855], [1.988, 9.762, 23.781], [3.084, 9.04, 17.89], [9.038, 8.555, 20.157], [3.732, 9.796, 21.828], [8.777, 3.558, 15.042], [2.043, 3.668, 15.958], [9.325, 5.274, 15.11], [3.421, 4.591, 16.675], [6.716, 9.81, 13.396], [0.228, 3.228, 18.326], [8.798, 6.394, 16.379], [5.272, 9.497, 16.169], [0.274, 0.756, 17.888], [3.516, 9.929, 16.274], [7.728, 8.851, 17.89], [0.631, 4.659, 12.593], [10.081, 0.756, 16.053], [5.193, 2.66, 14.999], [5.086, 3.931, 16.351], [2.764, 1.226, 16.712], [6.118, 6.086, 14.145], [1.971, 8.573, 20.165], [2.777, 5.831, 11.054], [2.98, 5.332, 10.035], [0.122, 5.634, 13.968]]}, "structure_after_r2SCAN": {"cell_angstrom": [10.5, 10.5, 29.0], "elements": "Si O O O O Si O Si O O O O O O O O Si O O O O Si Si O Si Si Si Si O O O O O O O O O Si O O O Si Si O O O Si O Si Si Si Si O O Si O O O O O O O Si Si O O Si Si O Si O O O O O O O Hf O O O O O O Hf Hf Hf Hf Hf Hf Hf O O Hf Hf Hf Hf Hf Hf Hf Hf Hf Hf O O O O O Hf O O O Hf O O Hf O O O O O O O O O O O O O Hf O O Hf O O O O O Hf O O O O O O O Ga Ga O O O O O Ga O Ga Ga Ga O O C O C O O", "tags": "000001100110010111111111100010001000000110111110011101001001010011111110221112121112121112222121111112212212211121221112221222122211222211122112111111111111111111111", "positions_angstrom": [[9.438, 1.567, 7.281], [3.667, 6.087, 7.44], [10.252, 8.343, 5.66], [7.912, 2.169, 7.434], [0.241, 3.894, 8.562], [10.397, 9.273, 11.758], [6.317, 2.95, 13.907], [0.986, 3.529, 7.189], [6.335, 0.138, 7.195], [6.795, 5.526, 11.342], [5.714, 0.225, 11.204], [3.45, 8.221, 8.964], [4.907, 9.695, 5.303], [2.382, 9.648, 14.835], [9.073, 8.654, 8.16], [2.216, 0.831, 12.603], [2.084, 2.026, 15.498], [6.467, 2.859, 11.172], [0.172, 5.122, 10.939], [4.007, 9.463, 12.82], [1.299, 8.987, 12.515], [6.403, 6.946, 10.65], [7.919, 2.857, 13.827], [10.19, 8.168, 10.588], [9.887, 4.811, 9.58], [6.342, 1.71, 7.55], [2.511, 9.424, 8.373], [1.383, 8.343, 5.864], [9.156, 9.29, 12.811], [2.467, 2.821, 7.311], [5.47, 8.047, 7.244], [5.261, 2.635, 6.734], [8.418, 3.765, 12.542], [9.355, 0.16, 6.5], [1.267, 4.969, 6.514], [10.402, 2.577, 6.425], [9.43, 6.233, 8.9], [3.481, 10.419, 5.715], [10.253, 1.352, 8.675], [1.801, 10.287, 9.499], [5.413, 6.571, 9.426], [2.72, 5.62, 6.194], [2.488, 9.864, 13.238], [8.493, 4.03, 9.926], [5.716, 1.744, 9.055], [5.729, 7.994, 11.689], [2.459, 2.194, 11.77], [7.583, 8.795, 5.915], [6.082, 9.27, 6.38], [5.436, 1.742, 10.64], [5.509, 9.504, 12.264], [9.135, 7.706, 9.447], [2.229, 6.995, 5.43], [1.45, 2.171, 10.487], [9.071, 9.065, 6.571], [2.196, 9.582, 5.145], [8.504, 9.889, 15.304], [1.453, 8.596, 7.47], [3.56, 4.339, 5.527], [7.679, 7.748, 10.12], [3.37, 10.364, 7.356], [10.28, 0.225, 11.049], [4.518, 7.212, 8.253], [3.714, 2.834, 6.214], [8.379, 1.3, 13.565], [0.628, 1.416, 15.076], [8.179, 10.194, 13.708], [7.517, 4.062, 11.208], [2.017, 3.494, 12.624], [0.678, 0.9, 9.896], [3.97, 2.204, 11.155], [3.457, 1.497, 5.284], [-0.015, 9.689, 21.932], [3.49, 1.916, 22.14], [0.168, 5.927, 18.257], [5.205, 3.222, 20.268], [8.767, 0.483, 19.92], [6.988, 0.443, 23.521], [5.265, 5.744, 19.715], [6.984, 9.689, 21.934], [3.864, 0.988, 19.037], [5.635, 1.405, 16.386], [1.695, 3.264, 20.305], [5.236, 6.85, 23.952], [6.875, 4.61, 19.897], [3.488, 0.442, 23.519], [8.738, 2.043, 18.655], [7.115, 9.599, 19.803], [1.776, 1.889, 18.669], [1.736, 8.28, 22.416], [8.737, 3.034, 22.436], [8.735, 4.408, 23.905], [1.738, 1.593, 23.956], [6.788, 10.229, 16.661], [5.237, 8.28, 22.416], [-0.049, 9.793, 19.715], [1.714, 7.187, 18.587], [5.219, 2.308, 18.167], [8.939, 7.153, 18.095], [3.554, 4.751, 19.879], [3.413, 9.75, 19.79], [6.986, 5.7, 23.531], [3.486, 5.7, 23.53], [5.232, 8.88, 20.218], [8.736, 6.849, 23.951], [5.235, 9.654, 23.883], [0.033, 8.435, 18.189], [1.734, 4.408, 23.905], [5.238, 3.032, 22.437], [4.785, 5.924, 14.286], [6.494, 0.604, 18.614], [7.088, 6.163, 14.136], [-0.014, 5.699, 23.529], [3.401, 2.036, 14.557], [3.485, 4.44, 21.951], [-0.013, 0.443, 23.519], [1.608, 0.465, 20.03], [3.079, 5.946, 17.799], [7.045, 3.268, 18.386], [-0.014, 4.441, 21.95], [5.236, 4.408, 23.905], [6.987, 4.442, 21.95], [8.464, 5.768, 19.482], [-0.013, 1.918, 22.141], [8.739, 9.652, 23.884], [1.735, 6.849, 23.95], [2.583, 6.258, 12.032], [3.487, 7.164, 22.134], [-0.014, 7.163, 22.133], [8.737, 8.279, 22.416], [3.334, 3.366, 18.387], [8.76, 3.344, 20.347], [1.738, 3.032, 22.436], [8.738, 1.592, 23.958], [6.986, 7.163, 22.133], [6.989, 1.918, 22.142], [8.318, 1.331, 16.826], [1.828, 5.824, 20.131], [0.024, 4.6, 19.809], [5.24, 1.592, 23.958], [1.738, 9.655, 23.884], [2.864, 8.921, 17.978], [8.798, 8.442, 20.263], [3.482, 9.688, 21.931], [8.658, 3.529, 15.096], [1.824, 3.537, 16.078], [9.269, 5.217, 15.117], [3.211, 4.467, 16.777], [6.62, 9.774, 13.458], [-0.016, 3.109, 18.44], [8.722, 6.361, 16.359], [5.1, 9.369, 16.281], [0.056, 0.637, 17.979], [3.346, 9.819, 16.369], [7.529, 8.749, 17.965], [0.642, 4.651, 12.59], [9.878, 0.681, 16.138], [5.044, 2.594, 15.088], [4.886, 3.825, 16.474], [2.576, 1.102, 16.819], [5.935, 6.033, 14.214], [1.733, 8.456, 20.265], [2.824, 5.71, 11.03], [3.059, 5.149, 10.047], [0.076, 5.567, 13.983]]}, "run_times": ["melt and quench of 2 cells with the learned potential PET-MAD, 64 runs (165 atoms): 2,053 to 5,381 s each on 4 vCPUs (AMD EPYC, Intel Xeon).", "r²SCAN relaxation, 126 runs (165 atoms): 139 to 1,157 s each on 16 vCPUs (AMD EPYC, Intel Xeon).", "HSE06 single point, 4 runs (165 atoms): 400 to 751 s each on 16 vCPUs (AMD EPYC, Intel Xeon)."]}